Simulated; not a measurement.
{"formula": "Ba2CoWO6", "space_group": "Fm-3m", "property": "surface energy and band edges", "of": {"face": "(1 1 0)", "termination": "2 O, with Ba2CoWO2 at 1.36 Å beneath it as cut"}, "method": {"name": "r²SCAN+U (U = 2.3 eV on Co and 3 eV on W) on a slab", "program": "dft", "known_error": "Magnets with a gap are untested, and on ten faces of other crystals ionisation energies were on average 0.8 eV too low in r²SCAN and 0.4 eV off in HSE06, and up to 1.7 and 1.1 too low. No slab in those tests had a U."}, "notes": ["The slab was started in the crystal's magnetic order, and no other was tried at the face.", "The band edges are the crystal's own, and leave out the face's states in the gap.", "The moments are sizes, for each element's outermost atoms, however deep those lie. Each is within a sphere whose radius is about 0.4 of its atom's shortest bond, so a change in that bond at the face changes the value by that alone.", "The cut parts a slightly buckled plane of atoms, and a face that ends in the whole plane can have very different values.", "The cut breaks 25.7 Ba–O (2.87 to 2.88 Å) and 8.6 Co–O (2.13 Å) bonds per nm², for the two new faces together.", "The slab is bare and stoichiometric. A learned potential (PET-OMat) chose its cut and starting positions, from which r²SCAN+U relaxed it, with its middle held. A reconstruction may have been missed.", "The values leave out spin–orbit coupling.", "The remaining notes are on the crystal's structure and ground state.", "In our tests on oxides, the gap in r²SCAN with a U missed measured ones by 0.5 eV on average, and was about as often too wide as too narrow.", "r²SCAN+U can choose the wrong magnetic order, or give one to a crystal that really has none."], "caution": "Some of these results are doubtful; see the notes after them.", "values": {"surface_energy_J_per_m2": 1.02, "ionisation_energy_eV": 5.9, "electron_affinity_eV": 3.19, "gap_at_face_eV": 2.46, "filled_surface_states_above_valence_top_eV": 0.25, "tensile_surface_stress_averaged_over_directions_N_per_m": 0.5, "outer_atoms_move_out_from_slab_middle_A": {"O": -0.1}, "moment_within_spheres_of_topmost_atoms_μB": {"Co": 2.46}, "their_moment_within_spheres_in_the_crystal_μB": {"Co": 2.65}}, "structure": {"cell": {"a": 8.126}, "sites": [["Ba", "8c", 0.25, 0.25, 0.25], ["Co", "4a", 0, 0, 0], ["W", "4b", 0.5, 0.5, 0.5], ["O", "24e", 0.2627, 0, 0]], "relaxed_in": "r²SCAN+U (U = 2.3 eV on Co and 3 eV on W)", "starting_structure": "a measured one from the Crystallography Open Database", "slab": {"atoms": 120, "thickness_A": 17.2, "surface_cell": {"a": 9.95, "b": 9.96, "gamma": 70.6}}}, "ground_state": {"method": "r²SCAN+U", "program": "dft", "energy_above_hull_meV_per_atom": 0, "magnetic_order": "antiferromagnetic"}, "notes_on_the_results": {"notes": ["A calculation of the band edges in HSE06 failed.", "In the slab's middle, the orbitals that have a U started from the crystal's own filling. Near its faces they went on from a thinner slab's, which had started from that too. The free atoms were slightly shaken. Some or all of the outer Co ions ended in another filling than the crystal's. The outer ions' other fillings weren't searched, and one may lie lower."]}, "run_times": {"this_property": ["The learned potential PET-OMat, first guess at the structure, which DFT may not use (20 atoms): 10 s on 4 vCPUs (AMD EPYC).", "The learned potential PET-OMat, screening and relaxations of candidate slabs, 4 runs: from 77 s (at most 96 atoms, 1 face) to 5.2 min (at most 200 atoms, 2 faces) on 16 vCPUs (AMD EPYC), summing to 12 min.", "r²SCAN+U relaxation in a fixed cell, 11 runs (spin-polarised): from 70 s (20 atoms, 81 k-points, 5 steps) to 9.5 min (100 atoms, 6 k-points, cell with vacuum, 7 steps) on 16 vCPUs, summing to 53 min.", "r²SCAN+U single point, 15 runs (spin-polarised): from 15 s (20 atoms, 81 k-points) to 6.2 min (120 atoms, 12 k-points, cell with vacuum) on 16 vCPUs (AMD EPYC), summing to 37 min.", "r²SCAN+U single point (20 atoms, 48 k-points, spin-polarised): 46 s on 4 vCPUs (AMD EPYC).", "r²SCAN+U single point with band energies, 4 runs (spin-polarised, cell with vacuum): from 7.4 min (100 atoms, 8 k-points, bands at 22 k-points) to 11 min (120 atoms, 12 k-points, bands at 22 k-points) on 16 vCPUs (AMD EPYC), summing to 36 min.", "r²SCAN+U single point with band energies (20 atoms, 30 k-points, bands at 1 k-point, spin-polarised): 25 s on 4 vCPUs (AMD EPYC).", "HSE06 single point with band energies (20 atoms, 30 k-points, bands at 4 k-points, spin-polarised): 84 s on 16 vCPUs (AMD EPYC).", "HSE06 single point, with its SCF unconverged, 3 runs (80 atoms, spin-polarised, cell with vacuum): from 16 min (4 k-points) to 61 min (6 k-points) on 32 vCPUs, summing to 1.8 h.", "HSE06 single point, with its SCF unconverged (60 atoms, 6 k-points, spin-polarised, cell with vacuum): 12 min on 16 vCPUs (AMD EPYC).", "HSE06 single point, unfinished (80 atoms, 4 k-points, spin-polarised, cell with vacuum): 5.0 h on 32 vCPUs (Intel Xeon).", "HSE06 single point, unfinished (60 atoms, 6 k-points, spin-polarised, cell with vacuum): 5.0 h on 16 vCPUs (AMD EPYC).", "HSE06 single point (60 atoms, 6 k-points, spin-polarised, cell with vacuum): 2.0 h on 32 vCPUs (AMD EPYC).", "Together these used 403 vCPU-hours.", "These runs were for 4 cuts of its faces together."]}}